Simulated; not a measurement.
{"formula": "TlCdAlF6", "space_group": "Imma", "property": "effective masses", "method": {"name": "r²SCAN without spin–orbit coupling or phonons, as the bare bands' conductivity masses, averaged over each edge's carriers at 300 K", "program": "The DFT code and BoltzTraP2 26.3.1", "known_error": "We have no test on bands as narrow as its holes', whose masses depend strongly on the functional, and whose real carriers often hop as small polarons, while in our tests the electrons' masses of 12 semiconductors were 8% off HSE06's."}, "notes": ["A carrier's mass is the harmonic mean over directions.", "The distance to the next band is the least at one k-point, among the states within 0.1 eV of the edge.", "Spin–orbit coupling on its heavy atoms can change the masses markedly.", "Coordinates of k are in the reciprocal axes of the conventional cell.", "The remaining notes are on the crystal's structure and ground state.", "Without spin–orbit coupling, the gap in r²SCAN of a halide of Tl or Pb is typically about 10% too narrow.", "With spin–orbit coupling a gap in r²SCAN is usually too narrow, so it needn't be nearer the real one than the gap without."], "values": {"electron_mass_mₑ": 1.0, "electron_masses_by_direction_mₑ": {"along a": 0.77, "along b": 0.9, "along c": 1.9}, "electron_density_of_states_mass_mₑ": 1.7, "effective_density_of_conduction_states_at_300_K_per_cm3": 5.5e+19, "conduction_bottom_at": "zone-boundary point k = (0.5, 0, 0.5)", "distance_to_the_next_conduction_band_eV": 1.28, "hole_mass_mₑ": 6.6, "hole_masses_by_direction_mₑ": {"along b": 3.3, "along a": 12, "along c": 14}, "hole_density_of_states_mass_mₑ": 12, "effective_density_of_valence_states_at_300_K_per_cm3": 1e+21, "valence_top_at": "near k = (0, 0.5, 0)", "distance_to_the_next_valence_band_eV": 0.0}, "structure": {"cell": {"a": 7.173, "b": 7.473, "c": 9.928}, "sites": [["Tl", "4e", 0, 0.25, 0.6031], ["Cd", "4a", 0, 0, 0], ["Al", "4c", 0.25, 0.25, 0.25], ["F", "4e", 0, 0.25, 0.2347], ["F", "4e", 0, 0.25, 0.8883], ["F", "16j", 0.2412, 0.0806, 0.3781]], "relaxed_in": "r²SCAN", "starting_structure": "a calculated one from the Alexandria database"}, "ground_state": {"method": "r²SCAN", "program": "dft", "energy_above_hull_meV_per_atom": 12, "magnetic_order": "none"}, "run_times": {"this_property": ["r²SCAN single point with band energies, 2 runs (18 atoms, 45 k-points): 11 s (bands at 1 k-point) and 13 s (bands at 38 k-points) on 4 vCPUs (AMD EPYC).", "r²SCAN single point with band energies, 4 runs (18 atoms, 45 k-points): from 15 s (bands at 255 k-points) to 28 s (bands at 320 k-points) on 16 vCPUs (AMD EPYC), summing to 79 s.", "BoltzTraP2, band interpolation and Boltzmann transport (18 atoms, 4 bands, 499 irreducible k-points): 4 s on 4 vCPUs (AMD EPYC).", "Together these used 23 vCPU-minutes."]}}